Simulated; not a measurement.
{"formula": "Cr12BP3", "space_group": "P1", "property": "relaxed structure and formation energy", "method": {"name": "r²SCAN", "program": "dft", "known_error": "On magnetic metals in our tests, it missed measured formation enthalpies by 0.08 eV per atom and volumes by 2% on average. Its competing phases and elements may have used any of our builds. Put on one zero, their energies agreed within 0.13 meV per atom in nine of ten, but about one magnetic run in fifty ended in another state."}, "notes": ["A learned potential took the relaxation's first steps, and DFT finished it. No distortion of lower symmetry was looked for, except any that an order of spins or orbitals brings, so the crystal may be unstable against one.", "The hull is built from a list of measured and predicted phases of these elements, in the same method. Most of those were relaxed by a learned potential and then loosely by DFT, which in a few left the potential's cell as it was.", "In our tests the cohesive energies of 22 transition metals missed by 0.4 eV per atom on average, and a compound carries its elements' errors in proportion.", "The states at the Fermi level are averaged over about 0.1 eV.", "A label such as Cr1 counts that element's sites, in the structure's order.", "Our list of phases has no other structure of this formula, so none was compared.", "r²SCAN puts the magnetic metals Cr, Fe and Co too low in energy beside many of their compounds, so one that has been made can seem unstable, most of all where that element is among its competing phases. In our tests, the formation energies of CoSb, Co₂P, Zr₂Co, HfCo₂, FeGe, FeSi and Cr₃Si lay about 0.1 to 0.2 eV per atom above measured ones, but those of Pt's alloys with Cr or Fe (CrPt₃, FePt, FePt₃ and Fe₃Pt) lay about as far below.", "r²SCAN can give a metal moments that are too large, or that the real one lacks, and can choose the wrong order.", "r²SCAN's large moments on Cr made several metals' volumes over 5% too large in our tests."], "caution": "Some of these results are doubtful; see the notes after them.", "values": {"formation_energy_eV_per_atom": -0.187, "energy_above_hull_meV_per_atom": 94, "cohesive_energy_eV_per_atom": 3.82, "band_gap_eV": 0.0, "states_at_fermi_level_per_eV_per_atom": 0.39, "unenhanced_sommerfeld_coefficient_mJ_per_K2_per_mol_of_atoms": 0.91, "density_g_per_cm3": 6.12, "volume_Å3_per_atom": 12.33, "magnetic_order": "ferrimagnetic", "kind_of_order_is_decided_in_this_method": false, "net_moment_μB_per_formula_unit": 0.12, "dimensions_of_bonding": 3, "is_polar": true, "nearest_neighbours_Å": {"Cr–B": 2.18, "Cr–P": 2.3}, "neighbours": {"Cr1": "1 B at 2.31 Å, 3 P (1 at 2.35, 1 at 2.38 and 1 at 2.41 Å) and 9 Cr at 2.52 to 2.96 Å", "Cr2": "3 P (1 at 2.35, 1 at 2.42 and 1 at 2.47 Å) and 10 Cr at 2.51 to 2.97 Å", "Cr3": "1 B at 2.27 Å, 3 P (1 at 2.36, 1 at 2.37 and 1 at 2.40 Å) and 10 Cr at 2.49 to 3.01 Å", "Cr4 and Cr9": "1 B at 2.18 to 2.33 Å, 2 P at 2.38 to 2.51 Å and 10 Cr at 2.46 to 2.94 Å", "Cr5": "1 B at 2.26 Å, 1 P at 2.43 Å and 11 Cr at 2.48 to 3.02 Å", "Cr6 and Cr12": "2 P at 2.40 to 2.46 Å and 12 Cr at 2.48 to 3.01 Å", "Cr7": "4 P (1 at 2.34, 2 at 2.36 and 1 at 2.37 Å) and 10 Cr at 2.51 to 2.98 Å", "Cr8": "2 P at 2.30 and 2.38 Å, 1 B at 2.48 Å and 10 Cr at 2.57 to 3.02 Å", "Cr10": "2 B at 2.31 and 2.37 Å, 2 P at 2.41 and 2.42 Å and 10 Cr at 2.46 to 2.95 Å", "Cr11": "1 B at 2.29 Å, 1 P at 2.48 Å and 12 Cr at 2.49 to 3.00 Å", "B": "9 Cr at 2.18 to 2.48 Å", "P1, P2 and P3": "9 Cr at 2.30 to 2.51 Å"}, "lowest_mixture_of_other_formulas": [{"formula": "Cr2P", "space_group": "P-62m", "share_of_atoms": 0.562, "formation_energy_eV_per_atom": -0.406, "structure_is_from": "the Materials Project"}, {"formula": "Cr", "share_of_atoms": 0.312}, {"formula": "CrB", "space_group": "I4_1/amd", "share_of_atoms": 0.125, "formation_energy_eV_per_atom": -0.424, "structure_is_from": "the Materials Project"}], "energy_above_that_mixture_meV_per_atom": 94}, "structure": {"cell": {"a": 4.518, "b": 6.967, "c": 6.976, "alpha": 84.51, "beta": 71.2, "gamma": 71.64}, "sites": [["Cr", "1a", 0, 0, 0], ["Cr", "1a", 0.0138, 0.2185, 0.289], ["Cr", "1a", 0.0811, 0.1945, 0.6737], ["Cr", "1a", 0.1334, 0.5658, 0.7357], ["Cr", "1a", 0.1782, 0.7931, 0.3914], ["Cr", "1a", 0.3853, 0.4241, 0.318], ["Cr", "1a", 0.4065, 0.2714, 0.9553], ["Cr", "1a", 0.4601, 0.6559, 0.9537], ["Cr", "1a", 0.5678, -0.0104, 0.4071], ["Cr", "1a", 0.6814, 0.9281, 0.733], ["Cr", "1a", 0.7147, 0.5939, 0.5377], ["Cr", "1a", 0.8862, 0.6322, 0.1628], ["B", "1a", 0.2508, 0.8509, 0.6838], ["P", "1a", 0.4858, 0.9437, 0.097], ["P", "1a", 0.5855, 0.2677, 0.5976], ["P", "1a", 0.84, 0.3604, -0.002]], "relaxed_in": "r²SCAN", "before_relaxation": {"source": "a calculated one from the Materials Project", "space_group": "P1", "cell": {"a": 4.462, "b": 6.687, "c": 6.749, "alpha": 85.43, "beta": 71.05, "gamma": 71.1}, "sites": [["Cr", "1a", 0, 0, 0], ["Cr", "1a", 0.0058, 0.2435, 0.2875], ["Cr", "1a", 0.054, 0.2243, 0.6665], ["Cr", "1a", 0.084, 0.5984, 0.7408], ["Cr", "1a", 0.1628, 0.8128, 0.3824], ["Cr", "1a", 0.3554, 0.4544, 0.3225], ["Cr", "1a", 0.3754, 0.2954, 0.9588], ["Cr", "1a", 0.4175, 0.6804, 0.9474], ["Cr", "1a", 0.5681, 0.0103, 0.405], ["Cr", "1a", 0.673, 0.9518, 0.7241], ["Cr", "1a", 0.6934, 0.6134, 0.5274], ["Cr", "1a", 0.8539, 0.6518, 0.1727], ["B", "1a", 0.2412, 0.8777, 0.6767], ["P", "1a", 0.477, 0.9615, 0.0972], ["P", "1a", 0.5577, 0.2986, 0.5935], ["P", "1a", 0.8091, 0.3796, 0.0035]]}}, "notes_on_the_results": {"notes": ["Another order lies about as low in the rougher runs, and the net moment is small, so the kind of order isn't decided.", "Through its 1 to 4 P, each Cr shares edges with 0 to 7 Cr, and corners with 8 to 18 Cr (Cr–P–Cr 60 to 150°). That count leaves out B.", "The formation energy is relative to antiferromagnetic bcc Cr, α-rhombohedral B and black P (measured enthalpies usually start from red P or else from white P, which lies higher).", "Against the structure on which the magnetic orders were first compared, the lowest one's relaxation strains the crystal by up to 1.4% and shifts atoms by up to 0.15 Å."]}, "run_times": {"relaxation_and_ground_state": ["The learned potential PET-OMat, first guess at the structure, which DFT may not use (16 atoms): 13 s on 4 vCPUs (AMD EPYC).", "r²SCAN single point, 2 runs (16 atoms, spin-polarised): 4.1 min (270 k-points, light settings) and 4.3 min (60 k-points) on 16 vCPUs (AMD EPYC).", "r²SCAN single point, 2 runs (16 atoms, spin-polarised, light settings): 4.1 min (270 k-points) and 8.6 min (196 k-points) on 32 vCPUs (AMD EPYC).", "r²SCAN relaxation, 8 runs: from 49 s (16 atoms, 196 k-points, 9 steps) to 3.5 min (32 atoms, 96 k-points, spin-polarised, 8 steps) on 16 vCPUs (AMD EPYC), summing to 18 min.", "r²SCAN single point, 63 runs: from 16 s (16 atoms, 270 k-points, light settings) to 4.7 min (16 atoms, 270 k-points, spin-polarised, light settings) on 16 vCPUs (AMD EPYC), summing to 88 min.", "r²SCAN single point, with its SCF unconverged (16 atoms, 270 k-points, spin-polarised, light settings): 8.8 min on 16 vCPUs (AMD EPYC).", "r²SCAN single point with band energies, 2 runs (16 atoms, 486 k-points, bands at 290 k-points, spin-polarised): 2.3 to 3.5 min each on 16 vCPUs (AMD EPYC).", "Together these used 41 vCPU-hours."]}}